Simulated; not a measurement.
{"formula": "Ag2Ga2TeSe3", "space_group": "C2", "property": "point defect", "of": {"defect": "Ag vacancy"}, "method": {"name": "r²SCAN+rVV10 supercell at one k-point, searched from several starting structures in PBEsol, corrected for its size, and set against HSE06's band edges", "program": "VASP 6.6.1, with our DFT code for the band edges and the permittivity, and pydefect 0.10.1 for the correction", "known_error": "This sort of defect wasn't checked systematically, but donors' levels deeper than 0.1 eV were 0.4 eV from measured ones on average, and anion vacancies' 0.6 eV; formation energies were 0.5 eV off for Schottky and Frenkel pairs, nearly all in halides, and a like calculation of neutral oxygen vacancies was 0.8 eV off."}, "notes": ["Charges from +1 to −1 were calculated, in a supercell of 48 atoms whose images lie 11.1 Å apart. There, at one mean-value k-point, away from Γ, VASP relaxed six defect structures with PBEsol, and then, with r²SCAN+rVV10, the best at each charge that the defect held. A relaxation stops, often at its first step in the second functional, once it is predicted to gain under 4 meV more in the first or 8 meV in the second, and that gain is counted. One that runs out of steps may have up to 50 meV left. The size correction (after Kumagai and Oba) uses a static permittivity of 10.8 to 11.1 by axis.", "The remaining notes are on the crystal's structure and ground state.", "r²SCAN+rVV10 puts Cu's and Ag's filled d levels too high, so such a compound's gap is typically 0.6 to 1.1 eV too narrow, and can close."], "structure": {"cell": {"a": 12.629, "b": 6.01, "c": 6.144, "beta": 117.71}, "sites": [["Ag", "4c", 0.1343, 0, 0.8754], ["Ga", "4c", 0.1276, 0.4748, 0.3867], ["Te", "2a", 0, 0.7146, 0], ["Se", "2b", 0, 0.2561, 0.5], ["Se", "4c", 0.251, 0.2306, 0.286]], "relaxed_in": "r²SCAN+rVV10", "starting_structure": "a calculated one from the Materials Project"}, "values": {"host_band_gap_eV": 1.37, "stable_charges": [0, -1], "transition_levels": [{"charges": "0/-1", "above_valence_band_eV": 0.04, "below_conduction_band_eV": 1.33, "kind": "shallow acceptor"}], "formation_energy_with_fermi_level_at_valence_band_top_eV": {"0": 0.78, "-1": 0.82}, "formation_energy_with_fermi_level_in_mid_gap_eV": 0.14, "growth_for_these_energies": {"favours_the_defect": "most", "chemical_potentials_from_elements_at_0_K_eV": {"Ag": -0.12}, "in_equilibrium_with": ["the phases into which the crystal would decompose, in its place", "elemental Te", "solid Ga₂Se₃ from the Materials Project"]}, "opposite_growth": {"chemical_potentials_from_elements_at_0_K_eV": {"Ag": 0.0}, "in_equilibrium_with": ["the phases into which the crystal would decompose, in its place", "elemental Ag"], "adds_to_formation_energy_eV": 0.12}}, "ground_state": {"method": "r²SCAN+rVV10", "program": "our DFT code", "energy_above_hull_meV_per_atom": 12, "magnetic_order": "none"}, "notes_on_the_results": {"notes": ["Aligned by the mean electrostatic potential, HSE06's valence-band top lies 0.32 eV below r²SCAN+rVV10's, and its conduction-band bottom 0.25 eV above r²SCAN+rVV10's, whose gap is 0.79 eV with the supercell's settings. These values leave out spin–orbit coupling, which narrows the ground state's gap by 0.07 eV. Unless it is said below, a deep level stays put while those edges move, so its depth changes by that edge's shift.", "The level (0/−1) is shallow: no deeper state of its hole was found by a search that began in PBEsol, and a hydrogen-like model with a calculated band mass of 0.33 free-electron masses binds it by roughly 0.037 eV.", "At a charge of −1, its 3 nearest Se (at first 2.64 Å away) move about 0.15 Å inwards, and its nearest Te (at first 2.76 Å away) moves about 0.3 Å inwards.", "These energies put the crystal 12 meV per atom above its competing phases of other formulas, which is within the functional's error, so it is taken as level with them, which narrows the chemical potentials' range or fixes them.", "With the Fermi level less than 0.55 eV below the conduction-band bottom its energy is below zero, so it would form until it had pushed the Fermi level back."]}, "run_times": {"this_property": ["Our DFT code, r²SCAN single point, 2 runs (8 atoms): 11 s (48 k-points) and 19 s (200 k-points) on 4 vCPUs.", "Our DFT code, r²SCAN single point with band energies, 3 runs (8 atoms): from 8 s (120 k-points, bands at 5 k-points) to 81 s (120 k-points, bands at 194 k-points) on 4 vCPUs, summing to 1.7 min.", "Our DFT code, HSE06 single point with band energies (8 atoms, 75 k-points, bands at 2 k-points): 1.7 min on 16 vCPUs (AMD EPYC).", "Our DFT code, r²SCAN DFPT Γ-point phonons, permittivity and Born charges with their ground state (8 atoms, 120 k-points, 7×7×7 k-mesh for the density and further k-points of its own for the field's response): 2.9 min on 16 vCPUs (AMD EPYC).", "pydefect, finite-size charge corrections, 5 runs: 2 s each on 4 vCPUs (Intel Xeon), summing to 10 s.", "Its runs, timed or not, include those on the perfect crystal, and any on an element, but not those behind its hull of competing phases."]}}